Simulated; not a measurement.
{"formula": "CsMn(SeO4)2", "space_group": "C2/m", "property": "effective masses", "method": {"name": "r²SCAN without spin–orbit coupling or phonons, as the bare bands' conductivity masses, averaged over each edge's carriers at 300 K", "program": "The DFT code and BoltzTraP2 26.3.1", "known_error": "We have no test on magnets or on bands as narrow as its holes', whose masses depend strongly on the functional, and whose real carriers often hop as small polarons."}, "notes": ["A carrier's mass is the harmonic mean over directions.", "The distance to the next band is the least at one k-point, among the states within 0.1 eV of the edge.", "The moments are held in their order, which a real crystal may have lost at 300 K. Another order, even of nearly the same energy, can halve or double a heavy mass.", "Values are capped at 50 mₑ. A heavier mass is only rough, and the interpolation's noise can make it far too light.", "The remaining notes are on the crystal's structure and ground state.", "r²SCAN can choose the wrong magnetic order, or give one to a crystal that really has none."], "caution": "Some of these results are doubtful; see the notes after them.", "structure": {"cell": {"a": 8.845, "b": 5.344, "c": 8.699, "beta": 93.29}, "sites": [["Cs", "2a", 0, 0, 0], ["Mn", "2c", 0, 0, 0.5], ["Se", "4i", 0.3721, 0, 0.6752], ["O", "4i", 0.2402, 0, 0.5377], ["O", "4i", 0.3186, 0, 0.8499], ["O", "8j", 0.014, 0.2502, 0.3401]], "relaxed_in": "r²SCAN", "starting_structure": "a calculated one, made by putting other elements into a structure from the Materials Project or the Crystallography Open Database and relaxing it with the learned potential PET-OMat"}, "values": {"electron_mass_mₑ": 2.7, "electron_masses_by_direction_mₑ": {"along b": 0.89, "at 17° from [10−1]": "over 50", "at 16° from [101]": "over 50"}, "electron_density_of_states_mass_mₑ": 7.9, "effective_density_of_conduction_states_at_300_K_per_cm3": 5.6e+20, "distance_to_the_next_conduction_band_of_its_spin_eV": 1.77, "hole_mass_mₑ": 9.9, "hole_masses_by_direction_mₑ": {"along b": 3.3, "at 6° from the normal to the bc plane": "over 50", "at 6° from c": "over 50"}, "hole_density_of_states_mass_mₑ": 12, "effective_density_of_valence_states_at_300_K_per_cm3": 1.1e+21, "distance_to_the_next_valence_band_of_its_spin_eV": 1.04}, "ground_state": {"method": "r²SCAN", "program": "dft", "energy_above_hull_meV_per_atom": 30, "magnetic_order": "antiferromagnetic"}, "notes_on_the_results": {"notes": ["Electrons: 0.89 mₑ along b, 690 at 17° from [10−1] and 62000 at 16° from [101], with a harmonic mean of 2.68. Their density-of-states mass, with all bands and valleys, is 7.95 mₑ. At the edge's own wavevector, the next band of its spin lies 1.90 eV higher. Among the states within 0.1 eV of the edge, that vertical distance falls to about 1.77 eV.", "Holes: 3.32 mₑ along b, 950 at 6° from the normal to the bc plane and 3500 at 6° from c, with a harmonic mean of 9.91. Their density-of-states mass, with all bands and valleys, is 12.1 mₑ. At the edge's own wavevector, the next band of its spin lies 1.16 eV lower. Among the states within 0.1 eV of the edge, that vertical distance falls to about 1.04 eV.", "The gap of these bands, 0.90 eV, is well under HSE06's, 2.81, but HSE06 can overstate the gaps of such compounds, so either may be the nearer.", "The magnetic cell is twice as large as the crystal's primitive cell. That folds the bands, so the next band can be the same one, brought from another wavevector.", "The remaining notes are on the crystal's structure and ground state.", "In rougher runs, whose k-points may differ, another magnetic order lies only 0.4 meV per Mn above the one that is given, and has a gap in r²SCAN that is about 0.3 eV wider.", "Without a U, the gap in r²SCAN of a compound with moments on an open d shell can be several times too narrow."]}, "run_times": {"this_property": ["r²SCAN single point with band energies, 6 runs (24 atoms, 120 k-points, spin-polarised): from 20 s (bands at 40 k-points) to 4.7 min (bands at 320 k-points) on 16 vCPUs, summing to 9.3 min.", "BoltzTraP2, band interpolation and Boltzmann transport (24 atoms, 4 bands, 426 irreducible k-points): 4 s on 4 vCPUs (AMD EPYC).", "Together these used 2.5 vCPU-hours."]}}